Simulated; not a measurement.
{"formula": "Zr2Fe3Si", "space_group": "P6_3/mmc", "property": "shifts of the vibrations at Γ with pressure", "method": {"name": "harmonic modes at Γ, from force constants by displacements in r²SCAN, in cells with 2% less and more volume, with the shape and atoms relaxed, in the same magnetic order", "program": "The DFT code, with our own scripts for the modes and their slopes", "known_error": "In our only test on a metal, Sb, the slope was nearly twice the measured one, while in 14 insulators without moments, half of 62 measured slopes, all under 10 cm⁻¹ per GPa, were met within 0.4."}, "notes": ["A Grüneisen parameter is −d ln ν/d ln V, and a slope is that times the frequency over the bulk modulus, both at zero pressure and 0 K.", "In our tests, two codes' Grüneisen parameters differed by up to 0.15 for lines above 170 cm⁻¹, and mostly by up to 0.4 for those from 90 to 150, and none under 90 was compared. For a line near 90 cm⁻¹ that pressure softens fast, they were −5.9 and −4.4.", "In our tests on 20 non-magnetic metals in r²SCAN, 1.5 times the k-points along each axis changed the highest line's Grüneisen parameter by 3% or less in 18, and by 10 and 14% in the other two.", "The k-points can move a metal's low modes far: in our tests a denser mesh raised one by half in one metal, and made a large imaginary one real in another.", "The remaining notes are on the crystal's structure and ground state.", "r²SCAN can give a metal moments that are too large, or that the real one lacks, and can choose the wrong order."], "caution": "Some of these results are doubtful; see the notes after them.", "structure": {"cell": {"a": 4.982, "c": 8.166}, "sites": [["Zr", "4f", "1/3", "2/3", 0.0631], ["Fe", "6h", 0.8307, 0.6614, 0.25], ["Si", "2a", 0, 0, 0]], "relaxed_in": "r²SCAN", "starting_structure": "a calculated one from the Materials Project"}, "values": {"highest_mode_slope_cm-1_per_GPa": 4.8, "highest_mode_gruneisen_parameter": 1.92, "least_gruneisen_parameter_of_modes_from_50_cm-1": 0.84, "modes": [{"frequency_cm-1": 104, "symmetry": "E2u", "allowed_in": "neither Raman nor infrared", "gruneisen_parameter": 1.5, "slope_cm-1_per_GPa": 1.0, "kinetic_energy_and_motion": "Zr 92%"}, {"frequency_cm-1": 129, "symmetry": "E2g", "allowed_in": "Raman", "gruneisen_parameter": 1.4, "slope_cm-1_per_GPa": 1.3, "kinetic_energy_and_motion": "Fe 94%"}, {"frequency_cm-1": 159, "symmetry": "B1g", "allowed_in": "neither Raman nor infrared", "gruneisen_parameter": 1.3, "slope_cm-1_per_GPa": 1.4, "kinetic_energy_and_motion": "Zr 100%"}, {"frequency_cm-1": 165, "symmetry": "E1u", "allowed_in": "infrared", "gruneisen_parameter": 1.5, "slope_cm-1_per_GPa": 1.7, "kinetic_energy_and_motion": "Fe 56%, Zr 44%"}, {"frequency_cm-1": 192, "symmetry": "B2u", "allowed_in": "neither Raman nor infrared", "gruneisen_parameter": 1.42, "slope_cm-1_per_GPa": 1.9, "kinetic_energy_and_motion": "Zr 99%"}, {"frequency_cm-1": 195, "symmetry": "A2u", "allowed_in": "infrared", "gruneisen_parameter": 1.65, "slope_cm-1_per_GPa": 2.2, "kinetic_energy_and_motion": "Zr 51%, Fe 35%"}, {"frequency_cm-1": 202, "symmetry": "A1g", "allowed_in": "Raman", "gruneisen_parameter": 1.11, "slope_cm-1_per_GPa": 1.6, "kinetic_energy_and_motion": "Zr 99%"}, {"frequency_cm-1": 203, "symmetry": "E2g", "allowed_in": "Raman", "gruneisen_parameter": 1.33, "slope_cm-1_per_GPa": 1.9, "kinetic_energy_and_motion": "Zr 86%"}, {"frequency_cm-1": 205, "symmetry": "A2g", "allowed_in": "neither Raman nor infrared", "gruneisen_parameter": 0.84, "slope_cm-1_per_GPa": 1.2, "kinetic_energy_and_motion": "Fe 100%"}, {"frequency_cm-1": 206, "symmetry": "E1g", "allowed_in": "Raman", "gruneisen_parameter": 1.25, "slope_cm-1_per_GPa": 1.8, "kinetic_energy_and_motion": "Zr 100%"}, {"frequency_cm-1": 206, "symmetry": "B1u", "allowed_in": "neither Raman nor infrared", "gruneisen_parameter": 0.85, "slope_cm-1_per_GPa": 1.2, "kinetic_energy_and_motion": "Fe 100%"}, {"frequency_cm-1": 224, "symmetry": "B1g", "allowed_in": "neither Raman nor infrared", "gruneisen_parameter": 1.61, "slope_cm-1_per_GPa": 2.5, "kinetic_energy_and_motion": "Fe 100%"}, {"frequency_cm-1": 228, "symmetry": "E1g", "allowed_in": "Raman", "gruneisen_parameter": 1.71, "slope_cm-1_per_GPa": 2.7, "kinetic_energy_and_motion": "Fe 100%"}, {"frequency_cm-1": 239, "symmetry": "E2u", "allowed_in": "neither Raman nor infrared", "gruneisen_parameter": 1.14, "slope_cm-1_per_GPa": 1.9, "kinetic_energy_and_motion": "Fe 88%"}, {"frequency_cm-1": 255, "symmetry": "E1u", "allowed_in": "infrared", "gruneisen_parameter": 1.67, "slope_cm-1_per_GPa": 2.9, "kinetic_energy_and_motion": "Fe 91%"}, {"frequency_cm-1": 258, "symmetry": "E2g", "allowed_in": "Raman", "gruneisen_parameter": 1.86, "slope_cm-1_per_GPa": 3.3, "kinetic_energy_and_motion": "Fe 92%"}, {"frequency_cm-1": 270, "symmetry": "B2u", "allowed_in": "neither Raman nor infrared", "gruneisen_parameter": 1.76, "slope_cm-1_per_GPa": 3.3, "kinetic_energy_and_motion": "Fe 62%, Si 37%"}, {"frequency_cm-1": 301, "symmetry": "E1u", "allowed_in": "infrared", "gruneisen_parameter": 1.72, "slope_cm-1_per_GPa": 3.6, "kinetic_energy_and_motion": "Si 83%; stretches Fe–Si"}, {"frequency_cm-1": 304, "symmetry": "A1g", "allowed_in": "Raman", "gruneisen_parameter": 1.62, "slope_cm-1_per_GPa": 3.4, "kinetic_energy_and_motion": "Fe 99%"}, {"frequency_cm-1": 311, "symmetry": "E2u", "allowed_in": "neither Raman nor infrared", "gruneisen_parameter": 1.74, "slope_cm-1_per_GPa": 3.7, "kinetic_energy_and_motion": "Si 84%; stretches Fe–Si"}, {"frequency_cm-1": 360, "symmetry": "A2u", "allowed_in": "infrared", "gruneisen_parameter": 1.83, "slope_cm-1_per_GPa": 4.5, "kinetic_energy_and_motion": "Si 79%, Fe 20%; stretches Fe–Si"}, {"frequency_cm-1": 365, "symmetry": "B2u", "allowed_in": "neither Raman nor infrared", "gruneisen_parameter": 1.92, "slope_cm-1_per_GPa": 4.8, "kinetic_energy_and_motion": "Si 63%, Fe 37%; stretches Fe–Si"}], "bulk_modulus_GPa": 145, "percent_change_of_axes_for_1_percent_of_volume": {"a": 0.31, "c": 0.38}}, "ground_state": {"method": "r²SCAN", "program": "dft", "energy_above_hull_meV_per_atom": 0, "magnetic_order": "ferrimagnetic"}, "notes_on_the_results": {"notes": ["If it's really a metal, free electrons largely hide the infrared lines.", "A separate calculation of its harmonic spectrum, by frozen waves, found no imaginary mode at its own wavevectors."]}, "run_times": {"this_property": ["r²SCAN relaxation in a fixed cell, 5 runs (12 atoms, 600 k-points, spin-polarised): from 18 s (1 step) to 23 s (3 steps) on 16 vCPUs (AMD EPYC), summing to 1.7 min.", "r²SCAN finite-difference Γ-point phonons with their ground state, 3 runs (12 atoms, 600 k-points, spin-polarised): 5.1 to 13 min each on 16 vCPUs, summing to 27 min.", "Together these used 7.8 vCPU-hours."]}}